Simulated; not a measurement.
{"formula": "CaZnP", "space_group": "C2/m", "property": "refractive index and optical absorption", "method": {"name": "r²SCAN by independent particles, moved to HSE06's gap, without excitons, local fields, phonons or spin–orbit coupling", "program": "dft", "known_error": "In our tests on 54 crystals with direct gaps over 1.2 eV, it missed the refractive index measured below the gap by 3% on average, while Abbe numbers were about a quarter too high, and absorption near the edge was often only half the measured."}, "notes": ["The onsets share the error of HSE06's gap. In our tests on 150 semiconductors to which it gave 1 to 4 eV, HSE06 missed the measured gap by 0.3 eV on average, and was up to about 1 eV too narrow in ionic ones.", "Coordinates of k are in the reciprocal axes of the conventional cell."], "caution": "Some of these results are doubtful; see the notes after them.", "values": {"refractive_index_at_long_wavelengths": 3.19, "electronic_permittivity": 10.2, "refractive_index_at_589_nm": 4.03, "refractive_index_at_589_nm_by_polarisation": {"along c": 3.84, "perpendicular to the bc plane": 4.09, "along b": 4.15}, "birefringence_at_long_wavelengths": 0.182, "birefringence_at_589_nm": 0.306, "abbe_number": null, "onset_of_direct_absorption_at_1_per_μm_eV": 1.53, "onset_above_band_gap_eV": 0.37, "onset_of_direct_absorption_at_10_per_μm_eV": 2.27, "direct_absorption_at_589_nm_per_μm": 3.1, "efficiency_of_an_ideal_solar_cell_0.5_μm_thick_by_direct_absorption_percent": 22.6}, "structure": {"cell": {"a": 9.803, "b": 4.07, "c": 6.455, "beta": 100.68}, "sites": [["Ca", "4i", 0.1206, 0, 0.293], ["Zn", "4i", 0.3845, 0, 0.0663], ["P", "4i", 0.1757, 0, 0.7516]], "relaxed_in": "r²SCAN", "starting_structure": "a calculated one from the Open Quantum Materials Database"}, "ground_state": {"method": "r²SCAN", "program": "dft", "energy_above_hull_meV_per_atom": 75, "magnetic_order": "none"}, "notes_on_the_results": {"notes": ["Every transition is moved up by 0.23 eV, which makes the least direct gap 1.26 eV, as in HSE06. The band gap in HSE06 is 1.16 eV, and without phonons nothing is absorbed between the two.", "The transition across r²SCAN's least direct gap, at the zone-boundary point k = (1, 0, 0), is forbidden or nearly so: its Kane energy 2|p|²/m is under 0.01 eV. The first transition at that point whose mean Kane energy is 1 eV or more lies 1.05 eV higher.", "Some polarisation reaches 1 per μm at 1.44 eV, and at 1.97 eV all of them do, a spread of 0.53 eV. The first polarisation lies at 40° from a and the last at 19° from c, 80° apart.", "Up to 8 eV, the mean ε₂, smoothed by 0.1 eV, has peaks of 15 at 3.2 eV and 16 at 4.2 eV.", "Light of 589 nm lies above the direct gap, so the index there is the real part of a complex one, which we haven't tested and which can change fast with the wavelength. The mean index rises by 0.6051 from 656 to 486 nm, for an Abbe number of 5.0, which doesn't count, since the crystal absorbs at or near those wavelengths.", "Sunlight (AM1.5G) offers 42.2 mA/cm² above the band gap of 1.16 eV, of which a film 500 nm thick on a mirror, with no reflection at its front, absorbs 28.8 by direct transitions. With only the radiative loss of a perfect absorber with that gap, a film's efficiency would be 22.6%.", "The remaining notes are on the crystal's structure and ground state.", "At its size, the gap in r²SCAN is typically 20 to 40% too narrow, by our tests, and can be under half the real one."]}, "run_times": {"this_property": ["HSE06 single point with band energies (6 atoms, 162 k-points, bands at 4 k-points): 16 s on 16 vCPUs (AMD EPYC).", "r²SCAN single point with independent-particle optics (6 atoms, 162 k-points, 62 bands, k·p interpolation between the k-points): 40 s on 4 vCPUs (AMD EPYC).", "r²SCAN single point with independent-particle optics (6 atoms, 162 k-points, 1 k-point for the optics, 20 empty bands): 11 s on 4 vCPUs (AMD EPYC).", "Together these used 7.7 vCPU-minutes."]}}